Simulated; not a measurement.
{"formula": "Nd(OH)3", "space_group": "P6_3/m", "property": "refractive index and optical absorption", "method": {"name": "r²SCAN by independent particles, moved to HSE06's gap, without excitons, local fields, phonons or spin–orbit coupling", "program": "our DFT code"}, "notes": ["The 4f electrons of Nd are held in the core, so every transition from or to them is missing, and the real crystal can absorb light below these onsets.", "The remaining notes are on the crystal's structure and ground state.", "Nd is calculated as trivalent, with its 4f electrons held in the core, so their moment and levels are left out. Its PAW file is pslibrary's, regenerated with an added f projector that was set by agreement with VASP.", "The gap in r²SCAN is usually too narrow, but the 4f levels that are left out, above all Pr's and Tb's, can really lie inside a wide gap, and make the real one narrower still."], "caution": "The crystal's structure or ground state is in some doubt; see the notes after the results.", "structure": {"cell": {"a": 6.446, "c": 3.727}, "sites": [["Nd", "2c", "1/3", "2/3", 0.25], ["O", "6h", 0.3926, 0.082, 0.25], ["H", "6h", 0.2752, 0.1326, 0.25]], "relaxed_in": "r²SCAN", "starting_structure": "a calculated one from the Materials Project"}, "values": {"refractive_index_at_long_wavelengths": 1.74, "electronic_permittivity": 3.03, "refractive_index_at_589_nm": 1.76, "refractive_index_at_589_nm_by_polarisation": {"across c": 1.75, "along c": 1.78}, "birefringence_at_long_wavelengths": 0.022, "birefringence_at_589_nm": 0.026, "abbe_number": 56, "onset_of_direct_absorption_at_1_per_μm_eV": 5.47, "onset_above_band_gap_eV": 0.06, "onset_of_direct_absorption_at_10_per_μm_eV": 6.53, "direct_absorption_at_589_nm_per_μm": 0, "efficiency_of_an_ideal_solar_cell_0.5_μm_thick_by_direct_absorption_percent": 0.0}, "ground_state": {"method": "r²SCAN", "program": "our DFT code", "energy_above_hull_meV_per_atom": 0, "magnetic_order_without_4f_moments": "none"}, "notes_on_the_results": {"notes": ["Every transition is moved up by 1.12 eV, which makes the least direct gap 5.41 eV, as in HSE06. That is also its band gap.", "The transition across r²SCAN's least direct gap, at Γ, is allowed: its Kane energy 2|p|²/m is 1.57 eV, as a mean over polarisations (0.00 across c and 4.7 along c).", "Some polarisation reaches 1 per μm at 5.42 eV, and at 6.09 eV all of them do, a spread of 0.67 eV. By axis, it is first reached at 6.09 eV across c and 5.42 eV along c.", "Up to 12 eV, the mean ε₂, smoothed, has peaks of 0.60 at 6.6 eV and 5.9 at 11.0 eV.", "The onsets share the error of HSE06's gap. In our tests on crystals other than halides to which it gave 4 to 6 eV, HSE06 missed 14 measured band gaps by 0.4 eV on average, nearly always too narrow, and 28 edges of absorption by as much, either way.", "The remaining notes are on the crystal's structure and ground state.", "Learned potentials relaxed some other structures of this formula and put them higher, and DFT didn't calculate them, so one may still be lower."], "on_the_method": {"known_error": "We have no test with 4f electrons held in the core, and in our tests on 54 other crystals with direct gaps over 1.2 eV, it missed the refractive index measured below the gap by 3% on average."}}, "run_times": {"this_property": ["Our DFT code, HSE06 single point with band energies (14 atoms, 45 k-points, bands at 1 k-point): 13 s on 16 vCPUs (AMD EPYC).", "Our DFT code, r²SCAN single point with independent-particle optics, 2 runs (14 atoms, 200 k-points): 7 s (1 k-point for the optics, 32 empty bands) and 4.5 min (44 empty bands) on 4 vCPUs (AMD EPYC).", "Together these used 22 vCPU-minutes."]}}